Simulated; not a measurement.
{"formula": "Cd4Al6O12S", "space_group": "I-43m", "property": "piezoelectric response", "method": {"name": "r²SCAN, from the Berry phases and stresses of strained cells, the Born charges and the vibrations at Γ, at 0 K", "program": "dft", "known_error": "In our tests of r²SCAN on three crystals like wurtzite, d₃₃ was 2 to 20% from the measured one, and a soft crystal's coefficients, or those whose electrons' and atoms' parts largely cancel, can be much further off."}, "notes": ["The coefficients are the independent ones of one domain, in Voigt's notation, with x along a and y in the plane of a and b. e is for a held strain, and d for a free crystal. Both change sign in the inverted crystal.", "The remaining notes are on the crystal's structure and ground state.", "The gap in r²SCAN is typically 20 to 30% too narrow, by our tests."], "values": {"largest_longitudinal_e_C_per_m2": 0.21, "largest_longitudinal_d_pC_per_N": 2.6, "largest_shear_d_pC_per_N": 4.5, "size_of_hydrostatic_d_pC_per_N": 0.0, "largest_longitudinal_g_mV_m_per_N": 43.0, "largest_thickness_coupling_k2_percent": 0.5, "largest_shear_thickness_coupling_k2_percent": 1.4, "largest_clamped_film_e31f_C_per_m2": 0.21, "largest_harvesting_figure_GPa": 0.77, "e_C_per_m2": {"e14": 0.18}, "d_pC_per_N": {"d14": 4.5}, "elastic_constants_GPa": {"C11": 145, "C12": 90.8, "C44": 40.9}}, "structure": {"cell": {"a": 8.843}, "sites": [["Cd", "8c", 0.1659, 0.1659, 0.1659], ["Al", "12d", 0.25, 0.5, 0], ["O", "24g", 0.1404, 0.1404, 0.4126], ["S", "2a", 0, 0, 0]], "relaxed_in": "r²SCAN", "starting_structure": "a calculated one from the Materials Project"}, "ground_state": {"method": "r²SCAN", "program": "dft", "energy_above_hull_meV_per_atom": 0, "magnetic_order": "none"}, "notes_on_the_results": {"notes": ["The longitudinal e is largest in size along [111], at +0.21 C/m². Of that, −0.12 comes from the electrons with the atoms held, and +0.33 from the atoms' shifts, to which the vibration at 819 cm⁻¹ (72% O and 28% Al, by kinetic energy) gives +0.34.", "A plate's most nearly longitudinal thickness vibration has a coupling k² of up to 0.5%, with the plate's normal along [111]. Along it, the static permittivity with the cell held is 6.7, and the stiffness against stretching is 163 GPa. A shear thickness vibration's k² is up to 1.4%, with the normal along [110]. Its motion is along (x, y, z) = (0.00, 0.00, 1.00), with an e of 0.18 C/m² in size and a stiffness at zero field of 40.9 GPa. The static permittivity along that normal is 6.7.", "In a film that its substrate holds in the plane, the transverse coefficient e₃₁,f, which is the charge on its faces for a stretch in the plane, is up to 0.21 C/m² in size, with the film's normal along (x, y, z) = (0.54, 0.54, 0.65). With that normal, e₃₁,f is −0.21 C/m² for a stretch along (x, y, z) = (0.71, −0.71, 0.00), against −0.19 for one across that. Of the −0.21, +0.12 comes from the electrons with the atoms held, and −0.33 from the atoms' shifts, to which the vibration at 819 cm⁻¹ (72% O and 28% Al, by kinetic energy) gives −0.35. The harvesting figure e₃₁,f²/ε is up to 0.77 GPa, with the normal along (x, y, z) = (0.54, 0.54, 0.65), where the film's relative permittivity is 6.7.", "In size, the largest longitudinal d is 2.6 pC/N, along [111]. The largest voltage coefficient g of a plate with electrodes on its faces, which is d over the free crystal's permittivity, both along its normal, is 43.0 mV m/N, along [111]. The largest shear coefficient of any cut is 4.5 pC/N in size, with the field along [001], and the shear in the plane normal to the field. The crystal isn't polar, so an equal pressure on all sides gives no polarisation."]}, "run_times": {"this_property": ["r²SCAN DFPT Γ-point phonons, permittivity and Born charges with their ground state (23 atoms, 3×3×3 k-mesh, further k-points of its own for the field's response): 44 s on 16 vCPUs (AMD EPYC).", "r²SCAN single point with Berry-phase polarisation, 3 runs (23 atoms, 4×4×4 k-mesh): 15 to 25 s each on 4 vCPUs (AMD EPYC), summing to 63 s.", "Together these used 16 vCPU-minutes."]}}